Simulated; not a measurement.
{"formula": "YNiAl", "space_group": "P-62m", "property": "electron–phonon coupling and superconductivity", "method": {"name": "Harmonic phonons and their coupling to the electrons by linear response in r²SCAN, without spin–orbit coupling, and then the isotropic Eliashberg equations, with an assumed μ* of 0.13, the conventional value (arXiv:cond-mat/9604124), which we take at the phonons' root mean square energy", "program": "dft", "known_error": "In our tests on 39 superconductors it gave 0.3 to 5.5 times the measured transition temperature, and typically 1.3 times, on 20 its λ was typically 1.5 times the value inferred from experiment, and a few metals that hardly superconduct, or don't, got transitions of up to 12 K."}, "notes": ["The mesh of phonons stands for a supercell 11 Å wide. The electrons' smearing of 0.4 eV, with which the phonons were calculated, can hide a weak charge-density wave. For the sums over the Fermi surface, the phonons and their coupling were interpolated onto a much denser mesh.", "Spin fluctuations are left out, and if they are strong here they would lower the transition, or remove it.", "In our test, V and two compounds of Ni got three to five times their measured transitions, and other crystals that are rich in V, Cr or Ni may too.", "Our own script gets the gap at 0 K, which is Δ and not 2Δ, from the isotropic transition by Mitrović's fit, the coherence length from that gap, and the penetration depth from λ and the plasma energy, as means over directions for a crystal without defects.", "The remaining notes are on the crystal's structure and ground state.", "A real form can lie above another if it is made at high pressure or temperature. DFT can also misrank two forms, as r²SCAN puts rutile above anatase, and hcp Co above bcc."], "caution": "Some of these results are doubtful; see the notes after them.", "values": {"electron_phonon_coupling_lambda": 0.55, "lambda_by_the_element_that_moves": {"Y": 0.23, "Ni": 0.21, "Al": 0.11}, "three_lowest_branches_share_of_lambda_percent": 26, "most_strongly_coupled_share_of_the_zone_that_gives_half_of_lambda_percent": 46, "superconducting_temperature_K": 1.7, "superconducting_temperature_at_other_mu_star_K": {"0.10": 2.7, "0.16": 0.98}, "superconducting_temperature_anisotropic_K": 1.9, "superconducting_temperature_by_mcmillans_formula_K": 2.0, "superconducting_temperature_by_allen_and_dynes_formula_K": 2.0, "superconducting_gap_meV": 0.26, "gap_spread_percent": 35, "london_penetration_depth_nm": 60, "coherence_length_nm": 200, "sommerfeld_coefficient_with_phonon_enhancement_mJ_per_K2_per_mol_of_formula_units": 8.5, "states_of_both_spins_at_fermi_level_per_eV_per_atom": 0.78, "plasma_energy_eV": 4.1, "root_mean_square_fermi_speed_1e6_m_per_s": 0.39, "coupling_weighted_logarithmic_mean_phonon_energy_meV": 15, "coupling_weighted_root_mean_square_phonon_energy_meV": 19, "lambda_times_mean_square_phonon_energy_meV2": 190, "phonon_energy_below_which_half_of_lambda_lies_meV": 16, "highest_phonon_energy_meV": 38}, "structure": {"cell": {"a": 7.017, "c": 3.811}, "sites": [["Y", "3f", 0.418, 0, 0], ["Ni", "1a", 0, 0, 0], ["Ni", "2d", "1/3", "2/3", 0.5], ["Al", "3g", 0.766, 0, 0.5]], "relaxed_in": "r²SCAN", "starting_structure": "a calculated one from the Materials Project"}, "ground_state": {"method": "r²SCAN", "program": "dft", "energy_above_hull_meV_per_atom": 8, "magnetic_order": "none"}, "notes_on_the_results": {"notes": ["The anisotropic transition temperature is from equations that let the gap vary over the Fermi surface, and follow the density of states away from the Fermi level. At a quarter of that temperature, the middle 90% of the states at the Fermi level have gaps of 0.21 to 0.31 meV, a spread of 35% of their mean.", "With an eighth of the points on the mesh for the Fermi surface, λ comes out within 1%, and the transition within 0.1 K. The full mesh's density of states is within 3% of the converged one. The phonons' own mesh wasn't refined. At q = (0, 0, 0.5) and q = (0.5, 0, 0.5) in the reciprocal axes of the cell that is given, where a distortion would double the primitive cell, the phonons are merely interpolated, so an instability there could be missed.", "The remaining notes are on the crystal's structure and ground state.", "The crystal lies 8 meV per atom above another structure of this formula, one built by analogy with a form of YNiGa, in space group Pnma."]}, "run_times": {"this_property": ["r²SCAN single point, 2 runs (9 atoms): 9 s (96 k-points) and 19 s (637 k-points) on 4 vCPUs (AMD EPYC).", "r²SCAN relaxation (9 atoms, 270 k-points, 8 steps): 29 s on 4 vCPUs (AMD EPYC).", "r²SCAN relaxation (9 atoms, 637 k-points, 5 steps): 10 s on 16 vCPUs (AMD EPYC).", "r²SCAN DFPT electron–phonon coupling with its ground state, Boltzmann resistivity and Eliashberg equations (9 atoms, 324 k-points, 12-point q-mesh, 6,144-point fine k- and q-mesh): 8.6 min on 60 vCPUs (Intel Xeon).", "Together these used 8.7 vCPU-hours."]}}